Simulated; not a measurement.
{"material": "amorphous SiO₂/largely crystalline HfO₂ with an oxide layer of 75% Y and 25% Ga", "family": "dipole layers between amorphous silica and largely crystalline hafnia", "design": {"dopant": "Ga", "codopant": "Y", "share": 75}, "added_cations_1e14_per_cm2": {"Ga": 1.81, "Y": 5.44}, "method": "Learned potentials made this structure. NEP89 quenched the two films, and PET-MAD relaxed them, and then, with every mass set to 25 u, melted the middle of the stack at 5000 K, held it at 3200 K for 4.5 ps, cooled it to 1400 K in 9 ps and then to 100 K, and relaxed it. r²SCAN at 500 eV (PAW, Γ point, dipole correction) then relaxed it for up to 12 steps, towards 0.12 eV/Å. Atoms tagged 0 stayed where the potentials put them, and those tagged 2 moved as one body. The undoped stacks' and crystalline oxides' values were calculated beforehand in the DFT code, with the same PAW files. A threshold shift is the vacuum step of a blank, which is the same stack with a layer of HfO₂, less this stack's.", "check_against_measurements": "This method missed its check: for six elements, differences between mean shifts were 0.32 V off, where 0.25 was allowed and predicting no change gives 0.44. That supports a large change's direction, and not its size. The other quantities are unchecked. No measured shift was compared for Ga. Measured with Y alone, in other stacks: −0.14 V for 0.1 nm of its oxide, and −0.22 V for 0.7 nm (Zheng et al., IEEE Transactions on Electron Devices, 2022).", "limits": "There is no silicon channel, gate metal or fixed charge, and the layer was put at the interface by hand. The potentials have no explicit long-range electrostatics. PET-MAD's energies favour large dipoles more than r²SCAN's do, so it probably exaggerates differences between layers. The slab's free faces can set its gap. The melt's height is fixed by an assumed volume for each oxide, which the added thickness mostly repeats.", "note": "This is one small glass. Its step scatters from glass to glass by 0.6 to 1.2 V, depending on the layer, so only the mean of many is a prediction. A state's shares are as the DFT code divides it among the atoms, and another division would give other shares.", "zero_of_the_shifts": "The blank only adds HfO₂ to HfO₂, which should shift nothing, yet its vacuum step lies 0.26 ± 0.05 V from that of the stack with no layer, for an unknown cause. So the zero of these shifts is unsure by about that much, and those from the blank were mostly more negative than the measured ones. This layer's mean shift is negative from the blank and positive from the stack with no layer, so the calculation doesn't show which way it moves a threshold.", "threshold_shift_of_all_cells_V": {"mean": -0.229, "standard_error": 0.067, "cells": 128, "mean_from_the_stack_with_no_layer": 0.036}, "r2SCAN": {"vacuum_step_hafnia_less_silica_eV": -1.392, "slab_gap_eV": 4.073, "highest_filled_state_shares": {"Si": 0.0, "O": 0.95, "Hf": 0.03, "Ga": 0.01, "Y": 0.01}, "lowest_empty_state_shares": {"Si": 0.0, "O": 0.4, "Hf": 0.6, "Ga": 0.0, "Y": 0.0}, "threshold_shift_V": 0.43, "largest_force_left_eV_per_angstrom": 0.095, "dopants": {"Ga": {"effective_coordination_number": 3.89, "oxygen_bond_angstrom": 1.836, "share_of_its_oxygens_on_Si": 0.38, "share_of_its_oxygens_on_Hf": 0.5}, "Y": {"effective_coordination_number": 5.71, "oxygen_bond_angstrom": 2.288, "share_of_its_oxygens_on_Si": 0.38, "share_of_its_oxygens_on_Hf": 0.58}}, "Si_O_Si_bridges": 43, "oxygens_on_one_Si": 10, "O_O_bonds": 0}, "structure_from_the_learned_potentials": {"cell_angstrom": [10.5, 10.5, 29.0], "elements": "Si O Si O O Si Si O Si O O O O Si O Si O O O O Si O Si O O Si Si Si O O O O Si O O Si O O O Si O O O Si O Si O O O O O O O Si Si O O O O O O O Si Si Si O Si O O Si O O Hf Hf Hf Hf Hf O O O Hf Hf O Hf Hf O O O O O O Hf O O O O O O Hf Hf O Hf O O O O O O Hf O O O Hf O Hf O Hf Hf O O O O O Hf O Hf O O O O O Hf Hf O Hf Hf O O O O O O O O Ga O Y O O O Y O Y Y O O O O O Y Y Ga O O", "tags": "11110010100100000000010111100001010100101010001010110011000111111111001122212222211122112112121211111212111212122212112122121212122112212111212211111111111111111111", "positions_angstrom": [[7.201, 4.804, 9.204], [3.945, 3.91, 11.646], [0.657, 1.684, 12.488], [9.817, 1.595, 11.599], [0.617, 8.298, 5.877], [5.634, 7.336, 8.558], [4.512, 0.394, 13.722], [6.863, 6.361, 9.007], [10.145, 7.63, 11.093], [8.092, 10.269, 7.954], [0.619, 5.64, 6.013], [5.43, 8.065, 9.997], [3.835, 1.949, 5.387], [0.667, 4.243, 6.843], [4.625, 6.351, 7.732], [8.202, 0.136, 6.359], [4.425, 3.103, 7.628], [7.179, 9.641, 5.547], [0.771, 4.534, 8.441], [8.822, 2.155, 8.588], [4.677, 1.736, 8.467], [6.151, 4.2, 10.331], [8.435, 2.931, 7.221], [2.44, 8.39, 9.894], [3.351, 9.942, 14.463], [3.695, 5.184, 12.6], [3.494, 2.36, 11.403], [1.352, 7.004, 6.473], [7.817, 1.752, 6.236], [5.42, 7.312, 5.386], [9.778, 3.491, 6.521], [10.052, 6.35, 10.081], [3.579, 0.453, 6.03], [7.368, 2.391, 11.884], [2.006, 3.444, 6.41], [2.399, 7.157, 10.976], [9.753, 10.49, 5.879], [1.272, 7.04, 8.107], [1.077, 7.45, 11.916], [5.799, 8.831, 5.952], [4.062, 1.513, 12.654], [2.869, 7.014, 5.924], [1.882, 2.139, 11.53], [7.788, 0.97, 9.002], [6.238, 1.427, 8.791], [0.658, 9.84, 6.375], [8.456, 4.386, 10.205], [2.009, 0.063, 5.82], [0.354, 4.423, 11.46], [0.725, 9.852, 7.984], [7.876, 0.276, 10.469], [8.033, 10.484, 12.965], [3.978, 0.544, 7.608], [3.627, 3.347, 6.233], [0.702, 4.516, 13.053], [0.782, 0.3, 13.256], [5.976, 8.555, 7.545], [4.214, 4.76, 5.634], [7.401, 4.099, 7.744], [0.384, 2.956, 13.592], [6.868, 7.746, 13.605], [3.961, 1.874, 9.936], [7.398, 3.963, 11.438], [0.634, 5.149, 9.975], [8.311, 1.085, 11.858], [4.746, 5.478, 13.78], [1.094, 8.539, 8.928], [0.037, 5.491, 14.183], [4.566, 9.791, 5.469], [4.319, 6.324, 6.129], [10.375, 8.781, 9.968], [2.148, 5.741, 10.227], [6.769, 4.301, 22.083], [9.356, 2.548, 23.181], [4.106, 9.55, 23.174], [2.406, 4.4, 18.06], [9.359, 9.548, 23.179], [8.21, 0.802, 23.607], [5.36, 6.049, 21.598], [2.638, 6.05, 21.794], [1.522, 4.301, 22.085], [5.478, 6.24, 19.43], [1.246, 4.395, 19.912], [7.78, 0.544, 17.688], [9.356, 6.047, 23.181], [5.4, 4.304, 23.558], [9.192, 4.563, 19.366], [0.947, 5.962, 17.582], [0.15, 7.803, 23.547], [2.722, 4.168, 16.148], [5.257, 9.714, 12.892], [1.523, 7.802, 22.078], [3.451, 2.897, 18.836], [8.208, 4.301, 23.609], [4.189, 0.478, 18.952], [0.149, 4.296, 23.555], [6.703, 7.797, 19.993], [1.042, 0.945, 19.846], [0.911, 6.707, 15.606], [10.382, 2.738, 19.507], [1.435, 9.564, 17.904], [6.772, 7.796, 22.079], [8.436, 9.597, 16.377], [2.636, 2.553, 21.797], [6.573, 0.77, 19.947], [6.338, 2.309, 17.693], [6.256, 4.171, 19.778], [0.111, 2.543, 21.599], [5.237, 2.264, 19.449], [7.89, 6.047, 21.787], [8.789, 7.108, 15.787], [5.357, 2.559, 21.598], [6.773, 0.801, 22.079], [2.635, 9.552, 21.786], [0.238, 9.438, 19.373], [5.399, 0.802, 23.546], [7.893, 7.887, 17.437], [5.299, 9.399, 19.491], [8.21, 7.794, 23.607], [9.435, 7.699, 18.698], [7.885, 2.553, 21.793], [2.959, 7.805, 23.604], [5.656, 6.92, 15.845], [4.106, 2.552, 23.184], [1.196, 7.703, 20.034], [1.52, 0.801, 22.08], [4.222, 7.777, 19.336], [2.959, 0.799, 23.605], [0.569, 8.561, 14.983], [0.108, 9.552, 21.594], [5.4, 7.801, 23.55], [4.355, 5.348, 15.907], [7.71, 4.104, 18.01], [2.959, 4.304, 23.614], [4.108, 6.052, 23.183], [0.029, 6.171, 19.434], [5.358, 9.547, 21.591], [0.915, 2.887, 17.801], [1.162, 1.033, 15.936], [2.851, 6.827, 15.336], [0.115, 6.046, 21.6], [4.182, 5.432, 17.982], [0.15, 0.796, 23.553], [7.882, 9.548, 21.797], [6.38, 2.328, 15.684], [6.465, 9.406, 17.851], [4.678, 7.894, 14.154], [8.937, 7.987, 12.041], [8.682, 4.344, 16.32], [2.258, 4.866, 13.239], [6.801, 8.765, 11.597], [6.002, 4.111, 15.738], [10.066, 2.615, 15.934], [2.303, 0.987, 17.885], [8.883, 2.322, 18.249], [5.293, 1.116, 14.936], [7.021, 6.057, 18.024], [9.059, 10.344, 18.947], [8.082, 1.626, 15.812], [8.819, 8.891, 14.318], [7.391, 5.711, 14.693], [1.525, 10.162, 14.811], [3.642, 6.777, 11.987], [7.549, 4.815, 12.757]]}, "structure_after_r2SCAN": {"cell_angstrom": [10.5, 10.5, 29.0], "elements": "Si O Si O O Si Si O Si O O O O Si O Si O O O O Si O Si O O Si Si Si O O O O Si O O Si O O O Si O O O Si O Si O O O O O O O Si Si O O O O O O O Si Si Si O Si O O Si O O Hf Hf Hf Hf Hf O O O Hf Hf O Hf Hf O O O O O O Hf O O O O O O Hf Hf O Hf O O O O O O Hf O O O Hf O Hf O Hf Hf O O O O O Hf O Hf O O O O O Hf Hf O Hf Hf O O O O O O O O Ga O Y O O O Y O Y Y O O O O O Y Y Ga O O", "tags": "11110010100100000000010111100001010100101010001010110011000111111111001122212222211122112112121211111212111212122212112122121212122112212111212211111111111111111111", "positions_angstrom": [[7.159, 4.794, 9.192], [3.847, 3.826, 11.542], [0.569, 1.594, 12.274], [9.647, 1.6, 11.524], [0.617, 8.298, 5.877], [5.634, 7.336, 8.558], [4.264, 0.244, 13.587], [6.863, 6.361, 9.007], [10.056, 7.586, 11.032], [8.092, 10.269, 7.954], [0.619, 5.64, 6.013], [5.317, 8.026, 9.971], [3.835, 1.949, 5.387], [0.667, 4.243, 6.843], [4.625, 6.351, 7.732], [8.202, 0.136, 6.359], [4.425, 3.103, 7.628], [7.179, 9.641, 5.547], [0.771, 4.534, 8.441], [8.822, 2.155, 8.588], [4.677, 1.736, 8.467], [6.059, 4.189, 10.269], [8.435, 2.931, 7.221], [2.386, 8.41, 9.911], [3.128, 9.732, 14.271], [3.6, 5.114, 12.472], [3.358, 2.291, 11.304], [1.352, 7.004, 6.473], [7.817, 1.752, 6.236], [5.42, 7.312, 5.386], [9.778, 3.491, 6.521], [9.983, 6.297, 10.034], [3.579, 0.453, 6.03], [7.178, 2.27, 11.786], [2.006, 3.444, 6.41], [2.324, 7.159, 10.961], [9.753, 10.49, 5.879], [1.272, 7.04, 8.107], [0.98, 7.424, 11.872], [5.799, 8.831, 5.952], [3.808, 1.404, 12.571], [2.869, 7.014, 5.924], [1.742, 2.103, 11.28], [7.788, 0.97, 9.002], [6.238, 1.427, 8.791], [0.658, 9.84, 6.375], [8.376, 4.306, 10.195], [2.009, 0.063, 5.82], [0.285, 4.335, 11.372], [0.725, 9.852, 7.984], [7.817, 0.188, 10.423], [7.944, 10.404, 12.926], [3.978, 0.544, 7.608], [3.627, 3.347, 6.233], [0.635, 4.377, 12.955], [0.77, 0.148, 12.884], [5.976, 8.555, 7.545], [4.214, 4.76, 5.634], [7.401, 4.099, 7.744], [0.364, 2.804, 13.451], [6.694, 7.614, 13.484], [3.937, 1.789, 9.902], [7.282, 3.847, 11.369], [0.594, 5.125, 9.954], [8.182, 1.001, 11.814], [4.659, 5.36, 13.654], [1.063, 8.536, 8.919], [-0.078, 5.315, 14.07], [4.566, 9.791, 5.469], [4.319, 6.324, 6.129], [10.306, 8.737, 9.917], [2.094, 5.734, 10.229], [6.455, 3.988, 21.77], [9.042, 2.235, 22.869], [3.792, 9.238, 22.862], [2.122, 4.099, 17.755], [9.045, 9.235, 22.866], [7.896, 0.489, 23.294], [5.046, 5.736, 21.286], [2.324, 5.737, 21.482], [1.208, 3.988, 21.773], [5.206, 5.935, 19.154], [0.98, 4.086, 19.614], [7.485, 0.277, 17.482], [9.042, 5.734, 22.868], [5.086, 3.991, 23.245], [8.928, 4.244, 19.112], [0.707, 5.695, 17.332], [-0.164, 7.49, 23.235], [2.504, 3.984, 15.849], [5.114, 9.63, 12.785], [1.209, 7.488, 21.765], [3.157, 2.575, 18.489], [7.894, 3.988, 23.297], [3.863, 0.176, 18.665], [-0.165, 3.984, 23.243], [6.415, 7.523, 19.668], [0.758, 0.629, 19.527], [0.757, 6.563, 15.436], [10.125, 2.437, 19.203], [1.094, 9.24, 17.566], [6.458, 7.483, 21.767], [8.196, 9.35, 16.231], [2.322, 2.24, 21.485], [6.256, 0.465, 19.638], [6.065, 2.047, 17.457], [5.968, 3.864, 19.517], [-0.203, 2.23, 21.287], [4.915, 1.961, 19.156], [7.576, 5.734, 21.475], [8.563, 6.888, 15.633], [5.043, 2.246, 21.286], [6.459, 0.488, 21.767], [2.321, 9.239, 21.474], [-0.077, 9.122, 19.066], [5.085, 0.49, 23.234], [7.543, 7.626, 17.225], [4.961, 9.098, 19.184], [7.896, 7.481, 23.294], [9.128, 7.401, 18.46], [7.571, 2.24, 21.48], [2.645, 7.492, 23.292], [5.491, 6.753, 15.764], [3.792, 2.24, 22.872], [0.904, 7.399, 19.731], [1.206, 0.488, 21.768], [3.929, 7.457, 19.041], [2.645, 0.486, 23.293], [0.343, 8.363, 14.703], [-0.206, 9.239, 21.281], [5.086, 7.488, 23.238], [4.129, 5.18, 15.727], [7.44, 3.806, 17.77], [2.645, 3.991, 23.302], [3.794, 5.738, 22.871], [-0.267, 5.874, 19.14], [5.044, 9.234, 21.279], [0.643, 2.608, 17.482], [0.837, 0.767, 15.632], [2.696, 6.704, 15.188], [-0.199, 5.733, 21.288], [3.9, 5.129, 17.774], [-0.164, 0.483, 23.241], [7.568, 9.235, 21.485], [6.127, 2.13, 15.478], [6.131, 9.157, 17.557], [4.546, 7.785, 14.06], [8.816, 7.907, 11.948], [8.428, 4.087, 16.096], [2.172, 4.799, 13.123], [6.684, 8.694, 11.526], [5.759, 3.91, 15.594], [9.775, 2.366, 15.669], [1.996, 0.664, 17.559], [8.629, 2.023, 17.964], [4.943, 0.949, 14.864], [6.781, 5.739, 17.804], [8.73, 10.055, 18.766], [7.794, 1.377, 15.559], [8.614, 8.677, 14.202], [7.166, 5.511, 14.592], [1.289, 9.944, 14.488], [3.567, 6.743, 11.955], [7.477, 4.648, 12.704]]}, "run_times": ["melt and quench of 2 cells with the learned potential PET-MAD, 64 runs (164 atoms): 2,831 to 5,038 s each on 4 vCPUs (AMD EPYC, Intel Xeon).", "r²SCAN relaxation, 128 runs (164 atoms): 103 to 878 s each on 16 vCPUs (AMD EPYC, Intel Xeon).", "HSE06 single point, 4 runs (164 atoms): 434 to 702 s each on 16 vCPUs (AMD EPYC, Intel Xeon)."]}